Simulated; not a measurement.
{"formula": "Ti3Zn2", "space_group": "I4/mmm", "property": "orbital make-up of the electronic states", "method": {"name": "r²SCAN, with Löwdin's projections of the states", "program": "our DFT code", "known_error": "In our tests on 61 crystals, our DFT code and VASP agreed within 0.05 eV on a centre and 1 point on a share nine times in ten, but another choice of orbitals often changes a share by 10 to 60% of itself, and typically moves a centre by 0.1 eV, or by 0.3 for an early metal's d and 0.7 for a metal's p."}, "notes": ["Our DFT code projects the states on free atoms' orbitals, made orthogonal by Löwdin's method, and our own script averages over energy, so counts and shares are approximate.", "A shell's centre is the mean energy of the middle 80% of its filled states, over all its element's atoms, and its marks are the means around their 10% and 90% points. Its count includes its share of the bonds, so a formally empty shell has one too.", "In our tests against measurement (in arXiv:1505.05245 and arXiv:2007.11150), r²SCAN put the d states of Zn and Cd 1.6 to 3.2 eV too high.", "Energies are from the Fermi level, and states are counted down to −17 eV. A shell may have gaps between its marks, so its centre is a mean and needn't be a level. Weight in a distant band can pull a mark far out, and the centre too.", "Densities of states are of both spins, and are converged to about 5%, except beside narrow peaks and in dips. Those at the Fermi level are averaged over about 0.1 eV, so beside a steep edge they take in its tail.", "The rest of the states lies in shells that aren't named, such as most elements' outer s, or in no orbital, as between the atoms. Most metals' empty p shells aren't projected on, so their neighbours' counts and shares take in part of that weight.", "The remaining notes are on the crystal's structure and ground state.", "r²SCAN can give a metal moments that are too large, or that the real one lacks, and can choose the wrong order."], "caution": "The crystal's structure or ground state is in some doubt; see the notes after the results.", "structure": {"cell": {"a": 2.869, "c": 19.162}, "sites": [["Ti", "2a", 0, 0, 0], ["Ti", "4e", 0, 0, 0.1984], ["Zn", "4e", 0, 0, 0.4019]], "relaxed_in": "r²SCAN", "starting_structure": "a calculated one from the Open Quantum Materials Database"}, "values": {"filled_shells": {"Ti 3d": {"electrons_per_atom": 3.1, "centre_eV": -1.45, "lower_mark_eV": -3.6, "upper_mark_eV": -0.4}, "Zn 3d": {"electrons_per_atom": 9.9, "centre_eV": -7.34, "lower_mark_eV": -7.6, "upper_mark_eV": -7.1}}, "states_at_the_fermi_level_per_eV_per_atom": 0.77, "mean_states_per_eV_per_atom_in_ranges_from_the_fermi_level": {"−1.5 to 0 eV": 0.92, "−0.3 to 0 eV": 0.56, "0 to 0.3 eV": 0.93, "0 to 1.5 eV": 1.11}, "shares_at_the_fermi_level_percent": {"Ti 3d": 87, "Zn 3d": 1, "the rest": 12}, "states_at_the_fermi_level_per_eV_per_atom_of_its_element": {"Ti 3d": 1.11, "Zn 3d": 0.014}}, "ground_state": {"method": "r²SCAN", "program": "our DFT code", "energy_above_hull_meV_per_atom": 3, "magnetic_order": "ferromagnetic", "kind_of_order_is_decided_in_this_method": false}, "notes_on_the_results": {"notes": ["Within 1.5 eV of the Fermi level the density of states, per eV and atom and averaged over about 0.1 eV, is highest (1.99) at +1.30 eV. Within 1.5 eV of the Fermi level it is lowest (0.46) at −0.30 eV.", "The remaining notes are on the crystal's structure and ground state.", "The magnetic order is undecided, since the lowest states are too close to rank with confidence."]}, "run_times": {"this_property": ["Our DFT code, r²SCAN single point with density of states (5 atoms, 12×12×12 k-mesh, 23×23×23 k-mesh for the density of states, spin-polarised): 44 s on 16 vCPUs (AMD EPYC)."]}}